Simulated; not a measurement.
{"formula": "CaPtAl2", "space_group": "Cmcm", "property": "plasma frequency and Fermi velocity", "method": {"name": "r²SCAN", "program": "The DFT code and BoltzTraP2 26.3.1", "known_error": "In our tests on 28 metals, its plasma frequencies missed the measured ones by 13% in the median and were mostly too high, most of all in the magnets Fe and FeSn, at 1.7 and 2.6 times the measured."}, "notes": ["BoltzTraP2 interpolated the bands from 1540 irreducible k-points. The sums over the Fermi surface are at 300 K, without spin–orbit coupling. The plasma frequency is Drude's, unscreened. All electrons are taken to have one mean free path λ, which isn't calculated. Correlations that make electrons heavier are left out."], "values": {"plasma_frequency_eV": 4.76, "rms_fermi_velocity_1e5_m_per_s": 6.8, "resistivity_times_mean_free_path_1e-16_ohm_m2": 15.4, "lowest_plasma_frequency_eV": 3.71, "highest_plasma_frequency_eV": 5.23, "resistivity_times_mean_free_path_along_best_axis_1e-16_ohm_m2": 13.2, "resistivity_times_mean_free_path_along_worst_axis_1e-16_ohm_m2": 22.2}, "structure": {"cell": {"a": 4.191, "b": 10.539, "c": 7.236}, "sites": [["Ca", "4c", 0, 0.0573, 0.25], ["Pt", "4c", 0, 0.782, 0.25], ["Al", "8f", 0, 0.3351, 0.0571]], "relaxed_in": "r²SCAN", "starting_structure": "a calculated one from the Open Quantum Materials Database"}, "ground_state": {"method": "r²SCAN", "program": "dft", "energy_above_hull_meV_per_atom": 0, "magnetic_order": "none"}, "notes_on_the_results": {"notes": ["The plasma frequency is 5.23 eV along a, 5.17 along c and 3.71 along b, with a root mean square of 4.76. On their own k-mesh, these sums have 0.37 states per eV and atom at the Fermi level.", "The resistivity times λ is 13.2 × 10⁻¹⁶ Ω m² along a, 13.6 along c and 22.2 along b, with a harmonic mean of 15.4."]}, "run_times": {"this_property": ["r²SCAN single point with band energies (8 atoms, 288 k-points, bands at 102 k-points): 21 s on 4 vCPUs (AMD EPYC).", "r²SCAN single point with band energies, 6 runs (8 atoms, 288 k-points): from 9 s (bands at 228 k-points) to 21 s (bands at 1,540 k-points) on 16 vCPUs (AMD EPYC), summing to 87 s.", "BoltzTraP2, band interpolation and Boltzmann transport, 4 runs (8 atoms, 5 bands): from 5 s (102 irreducible k-points) to 15 s (1,540 irreducible k-points) on 4 vCPUs (Intel Xeon), summing to 35 s.", "Together these used 27 vCPU-minutes."]}}